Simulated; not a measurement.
{"material": "amorphous SiO₂/largely crystalline HfO₂ with an oxide layer of 50% Ta and 50% Y, at 3.6×10¹⁴ cations/cm²", "family": "thinner and thicker dipole layers between amorphous silica and largely crystalline hafnia", "design": {"dopant": "Y", "codopant": "Ta", "share": 50, "cations": 4}, "added_cations_1e14_per_cm2": {"Ta": 1.81, "Y": 1.81}, "method": "Learned potentials made this structure. NEP89 quenched the two films, and PET-MAD relaxed them, and then, with every mass set to 25 u, melted the middle of the stack at 5000 K, held it at 3200 K for 4.5 ps, cooled it to 1400 K in 9 ps and then to 100 K, and relaxed it. r²SCAN at 500 eV (PAW, Γ point, dipole correction) then relaxed it for up to 12 steps, towards 0.12 eV/Å. Atoms tagged 0 stayed where the potentials put them, and those tagged 2 moved as one body. The undoped stacks' and crystalline oxides' values were calculated beforehand in the DFT code, with the same PAW files. A threshold shift is the vacuum step of a blank, which is the same stack with a layer of HfO₂, less this stack's. The blank's layer has as many cations as this one. What HSE06 adds to the blank is taken from a blank with eight. No cell was tested for whether bonds still join the silica to the hafnia.", "check_against_measurements": "At this dose the method failed its check. With La, Al and Y, mean shifts from the blank were 0.165 V off, where predicting no shift gives 0.166, though the three came out in the measured order. From the stack with no layer, which wasn't the check's zero, they were 0.05 V off. The measured values were interpolated or scaled from other doses, and the other elements and quantities are unchecked at this one. Measured with Ta alone, in other stacks: about +0.1 V from a cap of unknown dose (Sato et al., VLSI Symposium 2008). Measured with Y alone, in other stacks: −0.14 V for 0.1 nm of its oxide, and −0.22 V for 0.7 nm (Zheng et al., IEEE Transactions on Electron Devices, 2022).", "limits": "There is no silicon channel, gate metal or fixed charge, and the layer was put at the interface by hand. The potentials have no explicit long-range electrostatics. PET-MAD's energies favour large dipoles more than r²SCAN's do, so it probably exaggerates differences between layers. The slab's free faces can set its gap. The melt's height is fixed by an assumed volume for each oxide, which the added thickness mostly repeats.", "note": "This is one small glass. Its step scatters from glass to glass by 0.6 to 1.2 V, depending on the layer, so only the mean of many is a prediction. A state's shares are as the DFT code divides it among the atoms, and another division would give other shares.", "zero_of_the_shifts": "The blank only adds HfO₂ to HfO₂, which should shift nothing, yet its vacuum step lies 0.21 ± 0.05 V from that of the stack with no layer, for an unknown cause. So the zero of these shifts is unsure by about that much, and those from the blank were mostly more negative than the measured ones. This layer's mean shift is negative from the blank and positive from the stack with no layer, so the calculation doesn't show which way it moves a threshold.", "threshold_shift_of_all_cells_V": {"mean": -0.13, "standard_error": 0.082, "cells": 127, "mean_from_the_stack_with_no_layer": 0.084}, "r2SCAN": {"vacuum_step_hafnia_less_silica_eV": -1.145, "slab_gap_eV": 3.967, "highest_filled_state_shares": {"O": 0.96, "Si": 0.0, "Hf": 0.04, "Y": 0.0, "Ta": 0.0}, "lowest_empty_state_shares": {"O": 0.34, "Si": 0.01, "Hf": 0.13, "Y": 0.01, "Ta": 0.52}, "threshold_shift_V": -0.168, "largest_force_left_eV_per_angstrom": 0.118, "dopants": {"Ta": {"effective_coordination_number": 5.18, "oxygen_bond_angstrom": 1.944, "share_of_its_oxygens_on_Si": 0.4, "share_of_its_oxygens_on_Hf": 0.6}, "Y": {"effective_coordination_number": 5.15, "oxygen_bond_angstrom": 2.255, "share_of_its_oxygens_on_Si": 0.18, "share_of_its_oxygens_on_Hf": 0.91}}, "Si_O_Si_bridges": 44, "oxygens_on_one_Si": 8, "O_O_bonds": 0}, "structure_from_the_learned_potentials": {"cell_angstrom": [10.5, 10.5, 28.0], "elements": "O Si O Si O O O Si Si Si Si O O O O O O O Si O O O O O O O O Si Si O O O Si Si Si Si O O O O O Si O Si Si O O Si O O O Si Si Si O O Si O O O O O O O O O O Si Si O O Si O O O O Hf O Hf O Hf O O O O O O O Hf O O O O Hf O Hf Hf Hf Hf Hf O O O O O O O O Hf Hf O O O O O O O O Hf Hf O O Hf O Hf O O Hf O Hf O Hf O O Hf O Hf O Hf Hf O Hf O O O O Y O Ta O O O O Ta Y O", "tags": "111000110111011110001100110111010010110011110001111000000001000001000001122112111111121221121221221122221211112111222112122222222112112122121122111111111111", "positions_angstrom": [[8.515, 5.133, 13.74], [6.363, 2.57, 11.344], [6.598, 2.648, 9.749], [8.991, 2.382, 6.339], [5.299, 9.043, 7.239], [9.316, 6.219, 5.253], [2.349, 0.386, 12.672], [8.231, 0.463, 11.491], [4.609, 7.704, 7.822], [0.747, 5.26, 10.49], [7.259, 4.111, 13.654], [1.835, 10.133, 10.152], [9.418, 9.768, 7.601], [9.142, 1.23, 12.551], [6.936, 5.73, 9.806], [1.874, 6.327, 11.153], [4.361, 5.102, 9.477], [3.86, 3.095, 8.127], [1.38, 1.75, 6.698], [6.755, 5.609, 5.246], [3.222, 6.516, 13.615], [4.915, 7.632, 9.394], [10.026, 8.776, 5.252], [5.055, 3.831, 5.987], [4.742, 6.396, 11.57], [8.609, 0.946, 9.975], [8.08, 2.36, 7.693], [3.208, 6.859, 12.06], [9.906, 5.599, 13.023], [9.573, 7.039, 12.303], [10.437, 7.407, 7.451], [7.329, 3.609, 12.108], [5.292, 5.45, 5.92], [2.692, 6.386, 6.27], [2.606, 0.829, 9.376], [8.342, 5.941, 8.879], [3.119, 8.489, 11.827], [9.84, 5.612, 9.59], [0.071, 2.704, 6.612], [8.96, 0.892, 5.635], [1.777, 4.327, 9.612], [1.982, 9.605, 11.666], [10.491, 4.659, 11.82], [9.786, 8.449, 11.529], [9.948, 10.167, 6.103], [8.339, 5.241, 7.438], [8.464, 3.611, 5.42], [7.504, 1.556, 8.947], [8.439, 9.358, 11.664], [0.567, 9.114, 12.249], [0.732, 4.024, 16.898], [4.161, 2.634, 6.605], [5.199, 0.071, 7.754], [8.218, 5.172, 5.819], [0.951, 0.298, 6.1], [2.693, 2.35, 5.933], [10.4, 7.28, 5.82], [2.547, 5.174, 7.364], [3.906, 0.121, 8.732], [10.21, 8.469, 9.947], [8.208, 7.57, 8.72], [5.4, 6.366, 7.286], [3.919, 6.022, 5.236], [6.625, 0.3, 8.461], [1.715, 1.569, 8.262], [2.908, 1.881, 10.552], [4.995, 1.237, 6.627], [9.597, 8.398, 8.451], [3.162, 4.442, 8.691], [3.12, 7.67, 7.164], [1.366, 6.71, 5.419], [5.368, 6.208, 10.079], [0.536, 5.56, 14.23], [1.856, 9.726, 22.76], [1.857, 6.228, 22.764], [0.094, 0.009, 14.658], [2.043, 8.291, 16.879], [1.854, 2.725, 22.76], [9.067, 1.517, 14.457], [0.066, 7.94, 16.932], [1.311, 1.872, 17.494], [9.698, 1.366, 16.945], [0.263, 6.271, 19.109], [3.193, 6.688, 17.121], [5.089, 1.311, 16.558], [4.261, 4.478, 20.75], [2.89, 9.05, 15.229], [9.511, 4.483, 20.749], [3.007, 7.976, 22.335], [5.37, 9.647, 18.965], [9.822, 9.837, 18.764], [9.514, 7.975, 20.751], [2.845, 8.902, 18.498], [3.003, 0.976, 22.332], [6.782, 0.978, 20.947], [9.738, 9.828, 16.491], [0.421, 9.726, 21.23], [5.672, 6.227, 21.234], [4.512, 7.805, 18.477], [9.31, 7.722, 18.584], [9.508, 0.982, 20.748], [1.536, 4.478, 20.946], [9.547, 9.73, 22.698], [9.545, 2.73, 22.7], [5.64, 6.206, 19.13], [9.549, 6.227, 22.706], [5.731, 4.358, 16.766], [2.019, 2.09, 15.63], [8.796, 1.299, 18.767], [6.625, 4.555, 18.468], [6.786, 4.479, 20.944], [4.119, 1.651, 14.03], [5.677, 2.844, 19.161], [5.375, 7.942, 16.644], [4.257, 0.977, 20.75], [7.108, 6.227, 22.763], [4.298, 9.728, 22.708], [10.4, 2.978, 14.506], [5.066, 2.984, 15.394], [8.253, 0.978, 22.332], [2.992, 1.771, 18.395], [4.298, 6.225, 22.703], [8.257, 7.977, 22.334], [1.541, 7.977, 20.944], [3.004, 4.475, 22.334], [7.105, 2.729, 22.761], [6.788, 7.976, 20.946], [5.668, 2.729, 21.234], [7.107, 9.726, 22.761], [4.832, 1.144, 18.586], [8.355, 5.854, 18.261], [5.669, 9.726, 21.235], [1.337, 10.393, 16.842], [7.107, 0.727, 18.133], [0.418, 2.728, 21.231], [3.372, 4.196, 15.398], [8.255, 4.478, 22.334], [1.532, 0.977, 20.943], [9.962, 4.521, 18.51], [0.42, 6.228, 21.234], [0.218, 2.646, 19.112], [2.069, 0.256, 14.789], [4.263, 7.983, 20.753], [4.295, 2.727, 22.702], [8.153, 8.628, 17.231], [6.689, 1.001, 11.75], [4.455, 6.219, 15.337], [4.886, 3.012, 11.797], [1.402, 4.003, 14.982], [7.336, 2.746, 14.615], [8.284, 3.305, 18.499], [5.822, 4.658, 14.156], [8.116, 10.427, 15.299], [3.29, 2.211, 12.401], [6.456, 9.817, 16.568], [2.171, 3.443, 13.121]]}, "structure_after_r2SCAN": {"cell_angstrom": [10.5, 10.5, 28.0], "elements": "O Si O Si O O O Si Si Si Si O O O O O O O Si O O O O O O O O Si Si O O O Si Si Si Si O O O O O Si O Si Si O O Si O O O Si Si Si O O Si O O O O O O O O O O Si Si O O Si O O O O Hf O Hf O Hf O O O O O O O Hf O O O O Hf O Hf Hf Hf Hf Hf O O O O O O O O Hf Hf O O O O O O O O Hf Hf O O Hf O Hf O O Hf O Hf O Hf O O Hf O Hf O Hf Hf O Hf O O O O Y O Ta O O O O Ta Y O", "tags": "111000110111011110001100110111010010110011110001111000000001000001000001122112111111121221121221221122221211112111222112122222222112112122121122111111111111", "positions_angstrom": [[8.628, 5.196, 13.753], [6.474, 2.624, 11.354], [6.622, 2.639, 9.751], [8.991, 2.382, 6.339], [5.299, 9.043, 7.239], [9.316, 6.219, 5.253], [2.473, 0.423, 12.648], [8.352, 0.53, 11.499], [4.609, 7.704, 7.822], [0.769, 5.284, 10.486], [7.387, 4.174, 13.608], [1.848, 10.187, 10.169], [9.418, 9.768, 7.601], [9.33, 1.314, 12.49], [6.938, 5.728, 9.8], [1.905, 6.351, 11.146], [4.363, 5.104, 9.472], [3.86, 3.095, 8.127], [1.38, 1.75, 6.698], [6.755, 5.609, 5.246], [3.278, 6.572, 13.626], [4.921, 7.629, 9.391], [10.026, 8.776, 5.252], [5.055, 3.831, 5.987], [4.76, 6.397, 11.567], [8.65, 0.955, 9.951], [8.08, 2.36, 7.693], [3.236, 6.884, 12.06], [10.006, 5.667, 13.022], [9.629, 7.088, 12.294], [10.437, 7.407, 7.451], [7.454, 3.698, 12.05], [5.292, 5.45, 5.92], [2.692, 6.386, 6.27], [2.628, 0.861, 9.38], [8.342, 5.941, 8.879], [3.167, 8.511, 11.797], [9.846, 5.625, 9.592], [0.071, 2.704, 6.612], [8.96, 0.892, 5.635], [1.781, 4.334, 9.61], [2.047, 9.649, 11.674], [10.538, 4.693, 11.826], [9.848, 8.497, 11.531], [9.948, 10.167, 6.103], [8.339, 5.241, 7.438], [8.464, 3.611, 5.42], [7.519, 1.547, 8.944], [8.521, 9.427, 11.702], [0.632, 9.154, 12.248], [0.969, 4.198, 16.852], [4.161, 2.634, 6.605], [5.199, 0.071, 7.754], [8.218, 5.172, 5.819], [0.951, 0.298, 6.1], [2.693, 2.35, 5.933], [10.4, 7.28, 5.82], [2.547, 5.174, 7.364], [3.906, 0.121, 8.732], [10.224, 8.49, 9.938], [8.208, 7.57, 8.72], [5.4, 6.366, 7.286], [3.919, 6.022, 5.236], [6.625, 0.3, 8.461], [1.715, 1.569, 8.262], [2.998, 1.93, 10.524], [4.995, 1.237, 6.627], [9.597, 8.398, 8.451], [3.162, 4.442, 8.691], [3.12, 7.67, 7.164], [1.366, 6.71, 5.419], [5.374, 6.206, 10.075], [0.654, 5.68, 14.196], [2.178, 9.869, 22.711], [2.18, 6.371, 22.716], [0.38, 0.192, 14.632], [2.324, 8.45, 16.872], [2.177, 2.868, 22.712], [9.298, 1.618, 14.402], [0.351, 8.078, 16.909], [1.574, 2.01, 17.465], [9.965, 1.503, 16.912], [0.549, 6.41, 19.063], [3.462, 6.83, 17.117], [5.322, 1.411, 16.499], [4.584, 4.621, 20.702], [3.171, 9.162, 15.206], [9.833, 4.626, 20.701], [3.329, 8.12, 22.287], [5.678, 9.77, 18.897], [10.091, 9.992, 18.696], [9.837, 8.119, 20.702], [3.164, 9.072, 18.465], [3.326, 1.119, 22.284], [7.104, 1.122, 20.898], [10.012, 9.967, 16.453], [0.743, 9.869, 21.182], [5.994, 6.37, 21.186], [4.804, 7.923, 18.427], [9.592, 7.848, 18.536], [9.83, 1.125, 20.699], [1.858, 4.621, 20.897], [9.87, 9.873, 22.65], [9.868, 2.873, 22.652], [5.948, 6.336, 19.082], [9.871, 6.371, 22.658], [5.955, 4.459, 16.708], [2.202, 2.255, 15.601], [9.057, 1.44, 18.728], [6.889, 4.68, 18.398], [7.108, 4.622, 20.896], [4.164, 1.688, 14.033], [5.966, 2.971, 19.108], [5.659, 8.036, 16.591], [4.58, 1.12, 20.702], [7.431, 6.37, 22.715], [4.621, 9.872, 22.66], [10.568, 3.122, 14.506], [5.23, 3.094, 15.373], [8.575, 1.121, 22.284], [3.278, 1.914, 18.326], [4.621, 6.368, 22.655], [8.58, 8.12, 22.286], [1.863, 8.12, 20.896], [3.326, 4.618, 22.286], [7.427, 2.873, 22.713], [7.111, 8.119, 20.898], [5.99, 2.872, 21.186], [7.429, 9.869, 22.712], [5.114, 1.268, 18.539], [8.626, 5.995, 18.215], [5.991, 9.87, 21.187], [1.625, 10.529, 16.815], [7.383, 0.875, 18.064], [0.741, 2.871, 21.183], [3.563, 4.323, 15.375], [8.578, 4.621, 22.285], [1.855, 1.12, 20.895], [10.229, 4.668, 18.48], [0.743, 6.372, 21.186], [0.504, 2.798, 19.071], [2.383, 0.397, 14.786], [4.586, 8.126, 20.705], [4.617, 2.87, 22.654], [8.436, 8.756, 17.184], [6.829, 1.081, 11.815], [4.648, 6.347, 15.29], [5.003, 3.053, 11.832], [1.578, 4.145, 14.951], [7.487, 2.806, 14.545], [8.558, 3.445, 18.458], [5.952, 4.731, 14.094], [8.384, 10.552, 15.271], [3.38, 2.27, 12.372], [6.725, 9.92, 16.528], [2.304, 3.547, 13.074]]}, "run_times": ["melt and quench of 2 cells with the learned potential PET-MAD, 64 runs (156 atoms): 2,221 to 5,518 s each on 4 vCPUs (AMD EPYC, Intel Xeon).", "r²SCAN relaxation, 127 runs (156 atoms): 96 to 543 s each on 16 vCPUs (AMD EPYC, Intel Xeon).", "HSE06 single point, 4 runs (156 atoms): 345 to 803 s each on 16 vCPUs (AMD EPYC, Intel Xeon)."]}